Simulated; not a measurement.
{"fragment": "SiH2I", "formula": "SiH2I", "face": "tetragonal MoSi₂(110)", "about": "Part of a network of reactions for the thermal atomic layer deposition of MoSi2 on itself. The slab was cut from the crystal at rev-vdW-DF2's lattice (a = 3.215, c = 7.867 Å), and is 6.8 Å thick, with its lowest 50% of atoms held and Mo and Si outermost. In rev-vdW-DF2 its surface energy is 8% above that of the lowest face that was tried, (112), at chemical potentials midway between those of the film's equilibria with its two neighbouring solids. In rev-vdW-DF2's tests of this slab with Cl, CO and an adatom, a finer k-mesh than the energies' moved an energy of adsorption by up to 0.005 eV (0.2%), a wider cell (where the site was the same) by 0.007 eV (0.3%), and more held layers by 0.04 eV (2.1%), where the percentages are of those energies' mean size. The film is taken to be this form of the crystal, though it may grow in another, or be amorphous.", "method": "Plane-wave PAW DFT. rev-vdW-DF2 made the structures and vibrations, from starts that learned potentials proposed, and r²SCAN+rVV10, optB88-vdW and RPBE are single points on those structures. optB88-vdW is close kin to rev-vdW-DF2, so their agreement shows little, and RPBE has no dispersion, so it binds large fragments too weakly. A star marks what is adsorbed. Each fragment is alone in its cell on a clean face, where a film that grows is crowded and rough. Energies are electronic, with no zero-point energy unless they say so. The slab is Mo28Si56, with its lowest 42 atoms held, in a cell of 1.25 nm² by 22.5 Å, with a dipole correction. Its k-mesh is 2×2 shifted for structures and 3×3 for energies, which are extrapolated from a Gaussian smearing of 0.2 eV. Each energy had a search for lower electronic states. rev-vdW-DF2's also tested for a magnet, and the other methods have spin only where it found one. Free molecules and solids were relaxed in rev-vdW-DF2 too, in cells and meshes of their own, and each method has one cutoff for them and the slab. Atoms count as bonded within 1.22 times the sum of their covalent radii plus 0.1 Å, and hollows of different stacking aren't told apart. Wavenumbers are with the slab held still, so by the reduced mass the stretch of a bond to one of its atoms is too low, by up to about half where that atom is much the lighter.", "search": "The learned potential PET-MAD relaxed 40 starts, which were made by docking it at random sites. It then tried 16 changes to the lowest. Another learned potential relaxed 96 more starts. DFT relaxed 3 of the proposed structures.", "known_errors": ["Against 9 binding energies of H, O and small molecules on Ru, Rh and Ir, derived from measurements, the mean absolute error was 0.33 eV (29% of the mean size) in rev-vdW-DF2, 0.49 (43%) in r²SCAN+rVV10, 0.33 (29%) in optB88-vdW and 0.29 (25%) in RPBE. In rev-vdW-DF2, all of them were too strong. RPBE's error is mostly that of NH₃ and two alkanes, which it binds too weakly or not at all. In rev-vdW-DF2, 7 differences between them of over 0.2 eV (0.61 on average) were 25% off, and 100% had the right sign. So rev-vdW-DF2 missed our pass mark (0.2 eV and 25%, with differences under 50% off and 85% right in sign). Trends between faces are barely tested. No measured case had a halogen, a precursor or a large ligand, or was on Mo or a compound.", "A random 75 early fragments were searched again, about three times as hard and from another seed. In rev-vdW-DF2 that found a state over 0.1 eV lower (3% of a mean formation energy) in 6 of them, by at most 0.8 eV. The larger ones among them had had about 50 to 65 starts on PET-MAD, where later ones have 112."], "first_starts_that_became_something_else_on_PET-MAD": {"SiH2* + I*": 8, "2 H* + I* + Si*": 7, "SiH* + H* + I*": 2}, "formation_energy_eV": {"reaction": "SiH4(g) + HI(g) → SiH2I* + 1.5 H2(g)", "rev-vdW-DF2": -2.42, "r²SCAN+rVV10": -2.42, "optB88-vdW": -2.39, "RPBE": -1.53, "range": "0.89 eV, 41% of their mean size (0.03 eV without RPBE)", "signs": "agree"}, "in_rev-vdW-DF2": {"bonded": "Si to 1 Mo; I to 1 Mo", "bonds_to_the_slab_Å": {"Si1–Mo(s)": [2.51], "I4–Mo(s)": [2.91]}, "own_bonds_Å": {"Si1–H2": 1.51, "Si1–H3": 1.51, "Si1–I4": 2.81}, "bader_charge_e": -0.31, "bader_charges_e": {"Si1": 1.38, "H2": -0.65, "H3": -0.65, "I4": -0.39}, "work_function_eV": {"clean": 4.45, "with_it": 4.71}, "d_band_centre_of_the_bonded_atoms_when_clean_eV": -0.11, "largest_move_of_a_slab_atom_Å": 0.11, "wavenumbers_cm-1": "32 62 68 100 164 264 411 560 642 921 2065 2077", "poses_and_their_eV_above_it_on_the_structures_mesh": [["Si to 1 Mo; I to 1 Mo", 0.0], ["Si to 1 Mo; I to 1 Mo", 0.03]], "structure_Å": "Si1 0.00 0.00 2.33; H2 -1.13 0.39 3.26; H3 1.21 -0.07 3.23; I4 -0.54 -2.74 2.70; Mo(s) 0.12 0.71 -0.07; Mo(s) -0.72 -3.63 -0.06"}, "doubts": ["Some of these results are doubtful; see the notes after them."], "notes_on_the_results": {"doubts": ["In DFT 1 of its 3 starts didn't stay whole, and the lowest of those became SiH2* + I*, so this minimum may be a high and short-lived one, whose energy is no guide to how strongly the face binds it."]}, "run_times": ["a search for a fragment's poses with the learned potential PET-MAD (88 atoms): 174 s on 16 vCPUs (AMD EPYC).", "relaxations with a learned potential, and not DFT (88 atoms): 14 s on one shared H100.", "rev-vdW-DF2 relaxation of a slab, 4 runs (84 to 88 atoms): 23 to 204 s each on 16 vCPUs (AMD EPYC, Intel Xeon).", "rev-vdW-DF2 single point on a slab, with a search for lower electronic states, 3 runs (84 to 88 atoms): 35 to 364 s each on 16 vCPUs (AMD EPYC, Intel Xeon).", "r²SCAN+rVV10 single point on a slab, with a search for lower electronic states, 2 runs (84 to 88 atoms): 141 to 251 s each on 16 vCPUs (Intel Xeon).", "optB88-vdW single point on a slab, with a search for lower electronic states, 2 runs (84 to 88 atoms): 63 to 72 s each on 16 vCPUs (AMD EPYC, Intel Xeon).", "RPBE single point on a slab, with a search for lower electronic states, 2 runs (84 to 88 atoms): 46 to 101 s each on 16 vCPUs (AMD EPYC, Intel Xeon).", "rev-vdW-DF2 force constants of an adsorbate by finite differences in the DFT code (88 atoms): 333 s on 16 vCPUs (AMD EPYC)."]}